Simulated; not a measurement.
{"formula": "GaTaBr6", "space_group": "C2/m", "property": "one free layer's structure and bands, and the energy to peel it off the crystal", "method": {"name": "r²SCAN+rVV10, with HSE06 for the gap that is marked so", "program": "dft", "known_error": "In our tests its exfoliation energies lay within the wide scatter of measurements for three crystals and 35% under the one measurement for a fourth, the gaps of 11 monolayers were on average a fifth narrower than tunnelling spectra give on a substrate (which itself narrows them), and the ionisation energies of three dichalcogenides were within 0.15 eV of the usual values on a substrate, so that with the narrow gaps their affinities came out 0.4 to 0.6 eV too large, while wide-gap BN's ionisation energy was 1.5 eV too small. Those tests were all without HSE06."}, "notes": ["Here k is in the reciprocal vectors of the layer's cell.", "The layer's other figures leave out spin–orbit coupling.", "The shortest contact between the crystal's layers is Br–Br.", "The layer was relaxed with about 14 Å of vacuum between its images, keeping its symmetry, and wasn't tested for distortions or unstable vibrations. Its cell is converged to about 0.3% by its stress, with any steps made between relaxations in fixed cells.", "The space group and the ground state are the bulk crystal's, as are the sizes of the errors in the later notes, though their warnings about the method hold for the layer too."], "caution": "Some of these results are doubtful; see the notes after them.", "structure": {"free_layer": {"layer_group_in_its_standard_setting": "cmmm", "cell": {"a": 6.883, "b": 6.883, "gamma": 107.56}, "columns": ["element", "x", "y", "height_Å"], "atoms": [["Ga", 0.0, 0.0, 0.0], ["Ta", 0.5, 0.5, 0.0], ["Br", 0.2794, 0.2794, -1.78], ["Br", 0.7206, 0.7206, -1.78], ["Br", 0.274, 0.726, 0.0], ["Br", 0.726, 0.274, 0.0], ["Br", 0.2794, 0.2794, 1.78], ["Br", 0.7206, 0.7206, 1.78]], "relaxed_in": "r²SCAN+rVV10"}, "bulk_crystal": {"cell": {"a": 6.946, "b": 11.088, "c": 6.785, "beta": 107.55}, "sites": [["Ga", "2a", 0, 0, 0], ["Ta", "2d", 0, 0.5, 0.5], ["Br", "4i", 0.2623, 0, 0.7144], ["Br", "8j", 0.2108, 0.3392, 0.731]], "relaxed_in": "r²SCAN+rVV10", "starting_structure": "a calculated one from the Alexandria database"}}, "values": {"exfoliation_energy_meV_per_Å2": 13.2, "exfoliation_energy_meV_per_atom": 74, "layer_band_gap_eV": 0.93, "layer_gap_is_direct": true, "layer_valence_top_at": "k = (0.5, 0)", "layer_conduction_bottom_at": "k = (0.5, 0)", "layer_band_gap_hse06_eV": 1.32, "layer_band_gap_with_spin_orbit_eV": 0.9, "layer_ionisation_energy_eV": 5.76, "layer_electron_affinity_eV": 4.83, "layer_magnetic_order": "none", "layer_thickness_between_outermost_nuclei_Å": 3.56, "layer_strain_when_freed_percent": {"least": -0.9, "greatest": 1.4}, "layer_spacing_in_the_crystal_Å": 5.54, "shortest_contact_between_layers_Å": 3.78}, "ground_state": {"method": "r²SCAN+rVV10", "program": "dft", "energy_above_hull_meV_per_atom": 73, "magnetic_order": "none"}, "notes_on_the_results": {"notes": ["Where the edges lie is less sure than the gap, since other valleys may come close.", "In HSE06, by the DFT code, at the same positions and without spin–orbit coupling, the layer's gap is 1.32 eV, direct or nearly so. The crystal's gap in HSE06 is 1.22 eV.", "In the DFT code's r²SCAN+rVV10, the layer's gap is 0.90 eV with spin–orbit coupling and 0.93 eV without.", "The remaining notes are on the crystal's structure and ground state.", "At its size, the gap in r²SCAN+rVV10 is typically 20 to 40% too narrow, by our tests, and can be under half the real one."]}, "run_times": {"this_property": ["r²SCAN+rVV10 single point, 6 runs (8 atoms): from 14 s (18 k-points) to 30 s (175 k-points) on 4 vCPUs (Intel Xeon), summing to 2.1 min.", "r²SCAN+rVV10 single point, 2 runs (8 atoms, 175 k-points): 8 s each on 16 vCPUs (Intel Xeon).", "r²SCAN+rVV10 relaxation in a fixed cell, 6 runs (8 atoms, 25 k-points, cell with vacuum, 4 steps): 9 to 12 s each on 16 vCPUs (Intel Xeon), summing to 65 s.", "r²SCAN+rVV10 single point with band energies, 4 runs (8 atoms, 16 k-points, bands at 60 k-points, cell with vacuum): 11 to 18 s each on 16 vCPUs (Intel Xeon), summing to 55 s.", "HSE06 single point with band energies (8 atoms, 16 k-points, bands at 5 k-points, cell with vacuum): 18 s on 32 vCPUs (Intel Xeon).", "HSE06 single point with band energies (8 atoms, 4×4×4 k-mesh, bands at 3 k-points): 17 s on 16 vCPUs (Intel Xeon).", "HSE06 single point (8 atoms, 16 k-points, cell with vacuum): 20 s on 32 vCPUs (Intel Xeon).", "r²SCAN+rVV10+SOC single point with band energies (8 atoms, 18 k-points, bands at 11 k-points): 15 s on 16 vCPUs (Intel Xeon).", "Together these used 73 vCPU-minutes."]}}